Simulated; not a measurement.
{"formula": "BaSr3Co4O12", "space_group": "P1", "property": "band gap", "method": {"name": "HSE06, without phonons or spin–orbit coupling", "program": "dft", "known_error": "In our tests on 44 magnetic insulators of 3d metals, HSE06 missed the measured gap, mostly an edge of absorption, by 0.7 eV on average, and was usually too wide."}, "notes": ["The least direct gap is taken within one spin.", "Excitations within a partly filled d shell can absorb light far below this gap.", "Coordinates of k are in the reciprocal axes of the conventional cell.", "The remaining notes are on the crystal's structure and ground state.", "r²SCAN+U can choose the wrong magnetic order, or give one to a crystal that really has none.", "With a U, an order of the d orbitals can distort a crystal far more than it really does."], "caution": "The crystal's structure or ground state is in some doubt; see the notes after the results.", "values": {"band_gap_eV": 2.75, "gap_type": "between opposite spins", "valence_top_at": "Γ", "conduction_bottom_at": "zone-boundary point k = (0, 0.5, −0.5)", "least_direct_gap_eV": 2.84, "least_direct_gap_at": "Γ", "sizes_of_the_largest_moments_within_atomic_spheres_μB": {"Co": 0.96}}, "structure": {"cell": {"a": 4.857, "b": 5.493, "c": 9.394, "alpha": 90.08, "beta": 90.68, "gamma": 90.03}, "sites": [["Ba", "1a", 0, 0, 0], ["Sr", "1a", 0.012, 0.5001, 0.5017], ["Sr", "1a", 0.5037, 0.4985, 0.1692], ["Sr", "1a", 0.5166, 0.9992, 0.6674], ["Co", "1a", 0.1762, 0.4996, 0.8305], ["Co", "1a", 0.3529, 0.9995, 0.3407], ["Co", "1a", 0.6762, 0.4997, 0.8301], ["Co", "1a", 0.8533, 0.9998, 0.3405], ["O", "1a", 0.095, 0.2271, 0.2662], ["O", "1a", 0.1063, 0.772, 0.2662], ["O", "1a", 0.119, 0, 0.4923], ["O", "1a", 0.4082, 0.4998, 0.6797], ["O", "1a", 0.4323, 0.7233, 0.9081], ["O", "1a", 0.4355, 0.2757, 0.9077], ["O", "1a", 0.5893, 0.0002, 0.1886], ["O", "1a", 0.6078, 0.2251, 0.4153], ["O", "1a", 0.6177, 0.7742, 0.415], ["O", "1a", 0.9141, 0.7223, 0.7521], ["O", "1a", 0.9174, 0.277, 0.7519], ["O", "1a", 0.9365, 0.4999, 0.9828]], "relaxed_in": "r²SCAN+U (U = 2.3 eV on Co)", "starting_structure": "a calculated one from the Materials Project"}, "ground_state": {"method": "r²SCAN+U", "program": "dft", "energy_above_hull_meV_per_atom": 8, "band_gap_eV": 1.54, "magnetic_order": "ferrimagnetic"}, "notes_on_the_results": {"notes": ["The valence top is in the spin of the positive moments, and the conduction bottom in the other.", "HSE06's result is from a start with the d or f orbitals filled another way.", "From the usual start a spin turned over, and the run ended within 1 meV per atom of it, with no atom moved.", "The remaining notes are on the crystal's structure and ground state.", "The crystal's relaxation moved far from the starting structure.", "The crystal's structure is within 0.1 Å of space group Pm.", "The crystal's relaxation began in space group Pmm2 with 20 atoms in the primitive cell, and didn't keep that symmetry.", "Its opposed Co moments are equal, as in an antiferromagnet, and it counts as ferrimagnetic only because no symmetry relates their sites.", "The pattern of the opposed spins is in doubt, since the order that was lowest in rougher runs seems to lack a change of structure by which the ground state gained."]}, "run_times": {"this_property": ["HSE06 single point with band energies, 2 runs (20 atoms, 32 k-points, bands at 7 k-points, spin-polarised): 16 to 48 min each on 16 vCPUs (AMD EPYC).", "PBEsol+U single point, 2 runs (20 atoms, 12 k-points, spin-polarised): 16 to 29 s each on 4 vCPUs (AMD EPYC).", "PBEsol+U search for the lowest filling of the orbitals (20 atoms, 12 k-points, spin-polarised, light settings): 3.8 min on 4 vCPUs (AMD EPYC).", "Together these used 17 vCPU-hours."]}}